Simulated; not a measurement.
{"formula": "Ba2MgSi2O7", "space_group": "P-42_1m", "property": "doping limits", "method": {"name": "r²SCAN supercells of the charged native defects, at one k-point, corrected for their size, and set against HSE06's band edges", "program": "VASP 6.6.1, with our DFT code for the band edges and the permittivity, and pydefect 0.10.1 for the correction", "known_error": "Where two crystals' limits differed by 0.75 eV or more, the one with the lower value had reached the higher measured carrier density in 26 of 26 p-type pairs, mostly against three oxides, and 36 of 47 n-type ones, and in wide gaps the limits can be too hopeful by 0.7 eV or more."}, "notes": ["A limit is the Fermi level at which the first of these native defects costs nothing, and says nothing of whether a dopant dissolves or is shallow.", "The remaining notes are on the crystal's structure and ground state.", "The gap in r²SCAN is typically 20 to 30% too narrow, by our tests."], "caution": "Some of these results are doubtful; see the notes after them.", "values": {"host_band_gap_eV": 6.27, "p_type_limit_above_valence_band_eV": 1.18, "n_type_limit_below_conduction_band_eV": 0.2, "growth_for_these_limits": "the best for each doping", "are_only_lower_bounds": true}, "structure": {"cell": {"a": 8.214, "c": 5.424}, "sites": [["Ba", "4e", 0.1648, 0.6648, 0.4899], ["Mg", "2a", 0, 0, 0], ["Si", "4e", 0.3629, 0.8629, 0.0448], ["O", "2c", 0, 0.5, 0.8616], ["O", "4e", 0.3593, 0.8593, 0.7487], ["O", "8f", 0.0778, 0.1944, 0.8226]], "relaxed_in": "r²SCAN", "starting_structure": "a calculated one from the Materials Project"}, "ground_state": {"method": "r²SCAN", "program": "our DFT code", "energy_above_hull_meV_per_atom": 0, "magnetic_order": "none"}, "notes_on_the_results": {"notes": ["The limits are from vacancies of Ba, Mg, Si and O; the vacancy of a whole Si₂O₇ ion; interstitial Ba, Mg, Si and O; the antisites O on Ba, O on Mg, O on Si, Ba on O, Mg on O, Si on O, Si on Mg and Mg on Si. Net charges are in brackets, with any spin. With its electrons paired, each is taken at its usual charges, or, if it has none, at growing charges of both signs, up to one that is too great for it, and beyond 4 only as far as its ions' full charges lead. Unpaired electrons are tried where one of those states has a level for them. A listed state needn't be the defect's stable one anywhere in the gap, and at a high charge may include carriers that the host traps beside it. No molecular ion was calculated as an interstitial. The supercell has 48 atoms, and its images lie 9.8 Å apart. There, at one mean-value k-point, away from Γ, VASP relaxed 163 defect structures with PBEsol, and then, with r²SCAN, each defect's best at each charge that it held. A relaxation stops, often at its first step in the second functional, once it is predicted to gain under 4 meV more in the first or 8 meV in the second, and that gain is counted. One that runs out of steps may have up to 50 meV left. The size correction (after Kumagai and Oba) uses a static permittivity of 7.4 to 8.0 by axis.", "Aligned by the mean electrostatic potential, HSE06's valence-band top lies 0.81 eV below r²SCAN's, and its conduction-band bottom 0.29 eV above r²SCAN's, whose gap is 5.17 eV with the supercell's settings. The chemical potentials are bounded by the crystal's competing phases, calculated in our DFT code with r²SCAN at 0 K, and by O₂ at 1000 K and 1 bar, with free energies from CODATA and the NIST-JANAF tables. Any lower form of its own formula is ignored.", "p-type limit: 1.18 eV, counted from the valence-band top into the gap. With the Fermi level there, Si on Mg (2+) costs nothing. This is in the growth that favours p-type doping most, with chemical potentials, counted from the elements at 0 K, of −5.39 eV for Ba, −4.85 eV for Mg, −7.66 eV for Si and −1.10 eV for O, in equilibrium with O₂ gas at 1000 K and 1 bar, solid MgO from the Materials Project and solid Ba₂SiO₄ from the Materials Project.", "In that growth, with the Fermi level at the valence-band top, the formation energies, in the order in which the donors would pin it, are −2.37 eV for Si on Mg (2+), −1.08 eV for the O vacancy (2+), an uncertain amount for Mg on O (4+), −1.24 eV for the Si₂O₇ vacancy (6+), −0.59 eV for Ba on O (4+), 0.29 eV for the Si₂O₇ vacancy (5+, spin 1/2), an uncertain amount for Mg on O (3+, spin 1/2), 1.03 eV for Ba on O (3+, spin 1/2), an uncertain amount for Si on O (5+, spin 1/2), an uncertain amount for Si on O (4+), an uncertain amount for Si on O (6+), 3.42 eV for Mg on O (2+), 3.44 eV for Ba on O (2+), 1.76 eV for the O vacancy (+, spin 1/2), 5.97 eV for Si on O (3+, spin 1/2), 4.16 eV for O on Si (2+), 2.70 eV for Si on Mg (+, spin 1/2), 5.58 eV for O on Mg (2+, spin 1), 3.14 eV for interstitial Mg (+, spin 1/2), 7.14 eV for O on Ba (2+, spin 1), 3.70 eV for interstitial Ba (+, spin 1/2), 9.03 eV for Si on O (2+), 4.84 eV for O on Si (+, spin 1/2), 5.25 eV for O on Mg (+, spin 1/2), 6.88 eV for O on Ba (+, spin 1/2), 8.56 eV for Ba on O (+, spin 1/2) and 13.17 eV for Si on O (+, spin 1/2). The energy of interstitial Ba (2+) isn't given, since its structure may not be the lowest. The energy of interstitial Mg (2+) isn't given, since its structure may not be the lowest. Where an amount is called uncertain, the potentials at the distant atoms, on which its correction for the supercell's size is aligned, disagree among themselves. Where a defect costs more at a greater charge, by these energies it never takes that charge with the Fermi level in the gap. For a lower form of the O vacancy (2+), interstitial Si (4+), a lower form of Mg on O (4+), Mg on O (+) and a lower form of Si on O (6+) there is only a rough estimate from PBEsol, by which each would pin the Fermi level later. Si on Mg (2+) has 4 O at 1.66 Å, where Mg had 4 O at 1.97 Å.", "n-type limit: 0.20 eV, counted from the conduction-band bottom into the gap. With the Fermi level there, the Ba vacancy (2−) costs nothing. This is in the growth that favours n-type doping most, with chemical potentials, counted from the elements at 0 K, of −1.57 eV for Ba, −1.02 eV for Mg, 0.00 eV for Si and −4.93 eV for O, in equilibrium with elemental Si, solid MgO from the Materials Project and solid Ba₂SiO₄ from the Materials Project.", "In that growth, with the Fermi level at the conduction-band bottom, the formation energies, in the order in which the acceptors would pin it, are −0.40 eV for the Ba vacancy (2−), −0.21 eV for Mg on Si (2−), 0.38 eV for the Mg vacancy (2−), 1.87 eV for O on Ba (4−), 2.44 eV for O on Mg (4−), 2.62 eV for the Si vacancy (4−), 2.92 eV for Si on O (3−, spin 1/2), 4.18 eV for Si on O (4−), 6.55 eV for O on Si (6−), 2.35 eV for Si on O (2−), 3.67 eV for O on Ba (3−, spin 1/2), 6.96 eV for O on Si (5−, spin 1/2), 4.54 eV for O on Mg (3−, spin 1/2), 7.22 eV for O on Si (4−), an uncertain amount for Mg on O (5−, spin 1/2), 5.67 eV for Mg on O (3−, spin 1/2), an uncertain amount for Mg on O (4−), 4.92 eV for Mg on O (2−), 2.52 eV for interstitial O (−, spin 1/2), 8.81 eV for O on Si (3−, spin 1/2), 3.00 eV for Si on O (−, spin 1/2), 6.06 eV for O on Ba (2−), 6.58 eV for O on Mg (2−), 7.33 eV for Ba on O (2−, spin 1), 4.65 eV for the Mg vacancy (−, spin 1/2), 5.06 eV for the Ba vacancy (−, spin 1/2), 5.13 eV for Mg on O (−, spin 1/2), 11.08 eV for O on Si (2−), 7.11 eV for Ba on O (−, spin 1/2), 9.97 eV for O on Mg (−, spin 1/2), 11.29 eV for O on Ba (−, spin 1/2) and 14.13 eV for O on Si (−, spin 1/2). The energy of interstitial O (2−) isn't given, since its structure may not be the lowest. Where an amount is called uncertain, the potentials at the distant atoms, on which its correction for the supercell's size is aligned, disagree among themselves. Where a defect costs more at a greater charge, by these energies it never takes that charge with the Fermi level in the gap. For the Si vacancy (3−), a lower form of O on Mg (4−), a lower form of O on Mg (3−, spin 1/2), a lower form of O on Si (6−), a lower form of Ba on O (2−, spin 1), Ba on O (4−), Ba on O (3−), a lower form of Mg on O (2−), a lower form of Mg on O (4−) and Mg on Si (−) there is only a rough estimate from PBEsol, by which each would pin the Fermi level later. Around the Ba vacancy (2−), its 8 nearest O (at first 2.66 to 2.93 Å away) move by up to 0.3 Å outwards and 0.1 Å inwards.", "HSE06 often falls short in a gap this wide. DD-RSH-CAM, a hybrid whose exact exchange follows the crystal's screening in r²SCAN, puts the band edges 8.5 eV apart, by our DFT code and without spin–orbit coupling. In oxides that is often 0.5 eV or more too wide. With its edges in place of HSE06's, the same defects would give a p-type limit of 2.81 eV and an n-type limit of 0.84 eV. That can't be trusted across so large a difference, but the limits from HSE06 are probably too hopeful.", "At a charge of +2 the O vacancy was also relaxed from structures in which the atom that had lost its O was bonded to another anion nearby, though only on the site that was otherwise the lowest. That led to the lowest form that is counted, and in it every Si again has at least as many anions bonded to it as in the perfect crystal. A lower form isn't ruled out. In the O vacancy (2+) an atom has left its site, or a hole lies some way off, so the defect has no clear centre. The size correction's point charge is then put at whichever of several places, among the defect's parts, makes the correction largest. One point charge describes so extended a defect only roughly, so that energy is less sure. For every defect but the O vacancy at +1 and +2, the size correction isn't moved to follow the host's atoms that leave their sites. So a defect around which they have done that may have too low an energy, by tenths of an eV or, at high charges, by over 1 eV.", "O on Ba (4+), O on Ba (3+), O on Mg (4+), O on Mg (3+), O on Si (4+) and O on Si (3+) are left out, since each doesn't hold that charge here, and takes electrons from the valence band or from distant atoms. Whether a defect holds a charge was tested only in PBEsol or r²SCAN, so a state that is left out might be held with the Fermi level between r²SCAN's band edge and HSE06's. A hole or an electron in a wide orbital that is made of a band's own states is taken to move with that band's edge from r²SCAN to HSE06. The formation energies above include that change, which is 1.61 eV for O on Ba (2+, spin 1), 0.81 eV for O on Ba (+, spin 1/2), 0.81 eV for O on Mg (2+, spin 1), 0.81 eV for the Ba vacancy (−, spin 1/2) and 0.81 eV for O on Ba (−, spin 1/2)."]}, "run_times": {"this_property": ["Our DFT code, r²SCAN single point (24 atoms, 24 k-points): 11 s on 4 vCPUs (AMD EPYC).", "Our DFT code, HSE06 single point with band energies (24 atoms, 16 k-points, bands at 1 k-point): 58 s on 16 vCPUs (AMD EPYC).", "Our DFT code, r²SCAN single point with band energies (24 atoms, 54 k-points, bands at 4 k-points): 17 s on 4 vCPUs (AMD EPYC).", "Our DFT code, r²SCAN DFPT Γ-point phonons, permittivity and Born charges with their ground state (24 atoms, 24 k-points, further k-points of its own for the field's response): 50 s on 16 vCPUs (AMD EPYC).", "pydefect, finite-size charge corrections, 232 runs: 2 to 4 s each on 4 vCPUs, summing to 8.4 min.", "Our DFT code, r²SCAN DFPT permittivity and Born charges with their ground state (24 atoms, 24 k-points, further k-points of its own for the field's response): 16 s on 16 vCPUs (AMD EPYC).", "Our DFT code, RPA@r²SCAN dielectric matrix at one q-point with its ground state (24 atoms, 2 k-points, 1,527 empty bands, 150 eV screening cutoff): 47 s on 16 vCPUs (AMD EPYC).", "Our DFT code, DD-RSH-CAM single point (24 atoms, 16 k-points): 65 s on 16 vCPUs (AMD EPYC).", "Our DFT code, DD-RSH-CAM's screened stand-in single point with band energies (24 atoms, 16 k-points, bands at 1 k-point): 82 s on 16 vCPUs (AMD EPYC).", "Its runs, timed or not, include those on the perfect crystal, and any on an element, but not those behind its hull of competing phases."]}}